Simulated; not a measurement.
{"formula": "K2Mg3SiP4", "space_group": "C222", "property": "spin–orbit splittings at the band edges", "method": {"name": "r²SCAN with spin–orbit coupling", "program": "dft", "known_error": "In our tests on 11 semiconductors with no atom heavier than tellurium, r²SCAN's split-off energies were typically 5% under the measured ones (in Carrier and Wei, arXiv:cond-mat/0403409), while its gaps are usually too narrow, and its spin splittings have had only one test against measurement (Sakano et al., arXiv:1205.3005)."}, "notes": ["The bands, and so the gap, were made self-consistent with spin–orbit coupling, with no atom moved.", "Coordinates of k are in the reciprocal axes of the conventional cell.", "The remaining notes are on the crystal's structure and ground state.", "The gap in r²SCAN is typically 20 to 30% too narrow, by our tests."], "structure": {"cell": {"a": 5.907, "b": 13.879, "c": 5.921}, "sites": [["K", "4k", 0.25, 0.25, 0.2652], ["Mg", "2a", 0, 0, 0], ["Mg", "2b", 0, 0.5, 0], ["Mg", "2c", 0.5, 0, 0.5], ["Si", "2d", 0, 0, 0.5], ["P", "8l", 0.2239, 0.0987, 0.7244]], "relaxed_in": "r²SCAN", "starting_structure": "a calculated one, made by putting other elements into a structure from the Materials Project or the Crystallography Open Database and relaxing it with the learned potential PET-OMat"}, "values": {"r²SCAN_gap_without_the_coupling_eV": 1.58, "r²SCAN_gap_with_the_coupling_eV": 1.58, "valence_top_at": "zone-boundary point k = (0, 0, 0.5)", "conduction_bottom_at": "near k = (0.52, 0, 0.5)", "valence_spin_splitting_meV": 0, "valence_spin_splitting_coefficient_α_eV_Å": "under 0.05", "conduction_spin_splitting_meV": 1}, "ground_state": {"method": "r²SCAN", "program": "dft", "energy_above_hull_meV_per_atom": 29, "magnetic_order": "none"}, "notes_on_the_results": {"notes": ["Without the coupling, neither edge is a threefold level that lies clear of the other bands, so no split-off energy is given.", "Spins at the valence edge: the band's two branches lie within 1 meV of each other. Near the zone-boundary point k = (0, 0, 0.5) they have no splitting that is linear in k, or one with a coefficient under 0.05 eV Å. The fit gives about 0.019, which is too small to be resolved here.", "Spins at the conduction edge: the band's two branches lie within 1 meV of each other. The edge is a valley away from the k-points at which time reversal makes them meet, so it has no linear coefficient."]}, "run_times": {"this_property": ["r²SCAN+SOC single point with band energies (10 atoms, 36 k-points, with a search for the band edges over many further k-points): 31 s on 16 vCPUs (Intel Xeon)."]}}